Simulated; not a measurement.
{"material": "amorphous SiO₂/largely crystalline HfO₂ with an oxide layer of 75% Nb and 25% Be", "family": "dipole layers between amorphous silica and largely crystalline hafnia", "design": {"dopant": "Nb", "codopant": "Be", "share": 25}, "added_cations_1e14_per_cm2": {"Be": 1.81, "Nb": 5.44}, "method": "Learned potentials made this structure. NEP89 quenched the two films, and PET-MAD relaxed them, and then, with every mass set to 25 u, melted the middle of the stack at 5000 K, held it at 3200 K for 4.5 ps, cooled it to 1400 K in 9 ps and then to 100 K, and relaxed it. r²SCAN at 500 eV (PAW, Γ point, dipole correction) then relaxed it for up to 12 steps, towards 0.12 eV/Å. Atoms tagged 0 stayed where the potentials put them, and those tagged 2 moved as one body. The undoped stacks' and crystalline oxides' values were calculated beforehand in the DFT code, with the same PAW files. A threshold shift is the vacuum step of a blank, which is the same stack with a layer of HfO₂, less this stack's.", "check_against_measurements": "This method missed its check: for six elements, differences between mean shifts were 0.32 V off, where 0.25 was allowed and predicting no change gives 0.44. That supports a large change's direction, and not its size. The other quantities are unchecked. No measured shift was compared for Be. No measured shift was compared for Nb.", "limits": "There is no silicon channel, gate metal or fixed charge, and the layer was put at the interface by hand. The potentials have no explicit long-range electrostatics. PET-MAD's energies favour large dipoles more than r²SCAN's do, so it probably exaggerates differences between layers. The slab's free faces can set its gap. The melt's height is fixed by an assumed volume for each oxide, which the added thickness mostly repeats.", "note": "This is one small glass. Its step scatters from glass to glass by 0.6 to 1.2 V, depending on the layer, so only the mean of many is a prediction. A state's shares are as the DFT code divides it among the atoms, and another division would give other shares.", "zero_of_the_shifts": "The blank only adds HfO₂ to HfO₂, which should shift nothing, yet its vacuum step lies 0.26 ± 0.05 V from that of the stack with no layer, for an unknown cause. So the zero of these shifts is unsure by about that much, and those from the blank were mostly more negative than the measured ones. This layer's mean shift is negative from the blank and positive from the stack with no layer, so the calculation doesn't show which way it moves a threshold.", "threshold_shift_of_all_cells_V": {"mean": -0.161, "standard_error": 0.064, "cells": 128, "mean_from_the_stack_with_no_layer": 0.104}, "r2SCAN": {"vacuum_step_hafnia_less_silica_eV": -1.746, "slab_gap_eV": 3.016, "highest_filled_state_shares": {"O": 0.96, "Si": 0.04, "Hf": 0.0, "Nb": 0.0, "Be": 0.0}, "lowest_empty_state_shares": {"O": 0.27, "Si": 0.0, "Hf": 0.03, "Nb": 0.69, "Be": 0.01}, "threshold_shift_V": -0.115, "largest_force_left_eV_per_angstrom": 0.305, "dopants": {"Be": {"effective_coordination_number": 3.48, "oxygen_bond_angstrom": 1.568, "share_of_its_oxygens_on_Si": 0.14, "share_of_its_oxygens_on_Hf": 0.29}, "Nb": {"effective_coordination_number": 4.18, "oxygen_bond_angstrom": 1.898, "share_of_its_oxygens_on_Si": 0.32, "share_of_its_oxygens_on_Hf": 0.44}}, "Si_O_Si_bridges": 45, "oxygens_on_one_Si": 7, "O_O_bonds": 0}, "structure_from_the_learned_potentials": {"cell_angstrom": [10.5, 10.5, 29.0], "elements": "O O O O Si O Si O O O O O Si O O Si Si Si O Si Si O O O Si O Si O O Si O O O Si O O O O O Si Si O O Si O O O O O Si Si O O O O O O Si Si O Si O O O Si Si O O Si O O Si O Hf Hf O O O O O O O O O O O O Hf O O Hf Hf O O O Hf Hf O O Hf O Hf Hf O Hf Hf Hf Hf O O Hf O Hf O O O O O O O O O O Hf O O O O Hf Hf Hf Hf O O O O Hf O Hf O O Hf O O Nb O Nb O O O O O Be Be O O Nb Nb O O O O Nb O O O O Nb O", "tags": "0100111100100001010001101111000100100000111011001000101111110001101011012121122222111221122212221112111211211122221211112111212221121222222121111111111111111111111111111", "positions_angstrom": [[7.958, 3.794, 7.583], [6.032, 8.617, 10.105], [5.118, 6.359, 5.283], [9.864, 5.05, 6.032], [2.96, 9.559, 9.56], [0.542, 2.976, 9.493], [2.616, 4.755, 14.073], [7.753, 0.441, 9.941], [9.252, 0.925, 7.734], [0.346, 1.408, 5.601], [2.74, 4.216, 12.53], [6.62, 9.999, 7.597], [1.799, 3.466, 8.545], [5.679, 4.941, 7.372], [5.818, 0.955, 5.424], [10.285, 6.071, 11.717], [1.825, 1.175, 6.279], [6.379, 8.546, 11.718], [1.164, 7.209, 6.49], [4.845, 2.131, 5.974], [5.746, 4.946, 5.739], [6.367, 3.534, 9.635], [6.817, 1.998, 11.771], [1.703, 10.051, 6.284], [1.851, 3.823, 11.2], [5.317, 8.14, 12.977], [7.635, 5.868, 12.541], [7.048, 4.607, 11.793], [5.318, 7.782, 7.612], [0.31, 5.913, 7.064], [3.46, 8.271, 5.938], [1.117, 2.379, 11.696], [8.858, 8.914, 8.763], [5.643, 9.071, 8.546], [2.919, 8.383, 10.739], [2.117, 8.838, 8.363], [7.311, 4.863, 5.274], [4.976, 3.59, 5.222], [1.847, 2.175, 7.567], [2.095, 8.552, 6.764], [9.734, 7.644, 9.328], [1.729, 1.316, 14.264], [8.867, 3.117, 10.512], [9.296, 1.217, 6.105], [9.214, 5.695, 12.871], [2.802, 3.814, 9.833], [4.357, 10.012, 8.864], [9.771, 6.56, 8.089], [7.333, 7.259, 11.832], [6.4, 3.652, 8.056], [5.002, 7.804, 6.012], [8.697, 2.614, 5.528], [9.333, 6.608, 10.516], [8.28, 0.032, 5.555], [7.146, 9.883, 12.22], [10.32, 0.578, 9.874], [3.678, 6.0, 14.294], [9.042, 0.033, 9.048], [7.807, 0.721, 11.565], [0.651, 4.871, 11.163], [6.719, 10.214, 5.959], [3.318, 1.574, 5.701], [5.481, 2.404, 7.484], [9.314, 1.174, 11.981], [10.163, 2.052, 10.634], [8.514, 4.124, 6.086], [2.449, 0.359, 10.372], [6.064, 8.851, 5.335], [7.312, 3.286, 10.919], [4.706, 6.011, 18.172], [1.253, 4.799, 7.796], [1.43, 8.363, 11.43], [6.209, 2.441, 21.954], [8.588, 9.506, 19.647], [7.674, 2.438, 23.346], [10.471, 3.852, 16.417], [2.276, 4.042, 19.883], [0.956, 5.941, 21.957], [0.956, 9.445, 21.954], [0.959, 2.444, 21.964], [8.932, 9.454, 21.756], [3.72, 7.695, 23.713], [7.509, 0.829, 19.4], [7.251, 9.307, 17.832], [1.952, 5.805, 18.088], [6.526, 4.186, 23.776], [3.683, 9.455, 21.757], [0.879, 0.608, 18.502], [9.796, 9.624, 17.923], [3.718, 4.193, 23.723], [5.096, 7.689, 22.247], [7.678, 5.938, 23.345], [6.07, 4.783, 16.142], [1.281, 7.694, 23.766], [8.934, 2.442, 21.764], [5.09, 0.691, 22.246], [6.084, 4.441, 18.07], [4.851, 0.684, 20.027], [4.724, 9.434, 18.15], [10.34, 0.694, 22.248], [5.164, 2.536, 18.218], [5.943, 7.68, 18.364], [3.403, 9.4, 19.686], [6.531, 7.689, 23.772], [3.391, 5.839, 19.672], [5.862, 0.625, 18.039], [7.678, 9.443, 23.343], [3.654, 2.481, 19.646], [10.043, 0.554, 20.138], [2.356, 0.8, 19.817], [2.428, 5.941, 23.343], [6.206, 9.44, 21.957], [2.427, 2.442, 23.351], [8.966, 4.193, 23.72], [4.815, 7.722, 20.099], [1.274, 0.691, 23.775], [2.329, 2.562, 17.799], [7.275, 6.142, 18.106], [8.201, 8.815, 15.101], [4.793, 4.229, 20.099], [8.965, 0.69, 23.721], [10.027, 7.744, 19.975], [7.84, 3.21, 17.695], [8.579, 6.002, 19.63], [6.523, 0.691, 23.772], [9.988, 5.802, 18.081], [3.716, 0.694, 23.719], [1.278, 4.195, 23.778], [10.343, 7.694, 22.244], [8.606, 2.56, 19.667], [0.879, 7.564, 18.423], [10.342, 4.19, 22.252], [7.474, 7.815, 19.888], [8.933, 5.944, 21.76], [8.97, 7.695, 23.713], [3.686, 5.939, 21.76], [2.427, 9.446, 23.341], [3.683, 2.446, 21.765], [5.09, 4.187, 22.251], [10.107, 2.255, 18.254], [6.207, 5.937, 21.961], [0.815, 4.103, 18.46], [0.486, 7.512, 16.377], [5.482, 7.724, 16.078], [2.263, 0.758, 12.304], [3.094, 3.571, 15.097], [10.384, 5.838, 15.888], [2.314, 7.569, 19.926], [8.65, 5.896, 15.589], [1.375, 0.63, 16.497], [9.616, 0.896, 15.47], [10.063, 4.171, 20.081], [0.628, 0.758, 15.172], [7.321, 4.945, 15.264], [1.866, 9.327, 18.31], [7.492, 4.251, 19.858], [8.866, 2.627, 16.244], [2.826, 1.886, 15.968], [6.792, 5.881, 13.959], [1.411, 9.556, 12.529], [8.078, 3.504, 14.931], [1.145, 5.303, 14.487], [5.27, 6.953, 14.496], [4.323, 1.002, 16.319], [0.904, 7.099, 12.281], [3.918, 0.839, 12.704], [7.344, 1.0, 16.511], [8.489, 9.923, 16.375], [0.434, 8.412, 10.137]]}, "structure_after_r2SCAN": {"cell_angstrom": [10.5, 10.5, 29.0], "elements": "O O O O Si O Si O O O O O Si O O Si Si Si O Si Si O O O Si O Si O O Si O O O Si O O O O O Si Si O O Si O O O O O Si Si O O O O O O Si Si O Si O O O Si Si O O Si O O Si O Hf Hf O O O O O O O O O O O O Hf O O Hf Hf O O O Hf Hf O O Hf O Hf Hf O Hf Hf Hf Hf O O Hf O Hf O O O O O O O O O O Hf O O O O Hf Hf Hf Hf O O O O Hf O Hf O O Hf O O Nb O Nb O O O O O Be Be O O Nb Nb O O O O Nb O O O O Nb O", "tags": "0100111100100001010001101111000100100000111011001000101111110001101011012121122222111221122212221112111211211122221211112111212221121222222121111111111111111111111111111", "positions_angstrom": [[7.958, 3.794, 7.583], [5.992, 8.584, 10.088], [5.118, 6.359, 5.283], [9.864, 5.05, 6.032], [2.966, 9.571, 9.537], [0.643, 2.973, 9.629], [2.377, 4.648, 13.839], [7.664, 0.439, 9.918], [9.252, 0.925, 7.734], [0.346, 1.408, 5.601], [2.585, 4.035, 12.356], [6.62, 9.999, 7.597], [1.799, 3.466, 8.545], [5.679, 4.941, 7.372], [5.818, 0.955, 5.424], [10.313, 6.084, 11.774], [1.825, 1.175, 6.279], [6.235, 8.59, 11.727], [1.164, 7.209, 6.49], [4.845, 2.131, 5.974], [5.746, 4.946, 5.739], [6.328, 3.601, 9.631], [6.778, 2.177, 11.744], [1.703, 10.051, 6.284], [1.616, 3.679, 11.038], [5.174, 7.976, 12.849], [7.665, 6.09, 12.447], [7.471, 4.828, 11.509], [5.318, 7.782, 7.612], [0.31, 5.913, 7.064], [3.46, 8.271, 5.938], [0.929, 2.242, 11.726], [8.858, 8.914, 8.763], [5.643, 9.071, 8.546], [2.973, 8.4, 10.704], [2.117, 8.838, 8.363], [7.311, 4.863, 5.274], [4.976, 3.59, 5.222], [1.847, 2.175, 7.567], [2.095, 8.552, 6.764], [9.73, 7.641, 9.338], [1.384, 1.312, 14.055], [8.853, 2.974, 10.348], [9.296, 1.217, 6.105], [9.228, 6.033, 13.042], [2.776, 3.863, 9.804], [4.357, 10.012, 8.864], [9.771, 6.56, 8.089], [7.456, 7.549, 11.87], [6.4, 3.652, 8.056], [5.002, 7.804, 6.012], [8.697, 2.614, 5.528], [9.36, 6.63, 10.568], [8.28, 0.032, 5.555], [6.776, 10.055, 12.193], [10.258, 0.519, 9.896], [3.344, 5.952, 14.067], [8.971, 0.03, 9.04], [7.601, 0.781, 11.536], [0.384, 4.701, 11.303], [6.719, 10.214, 5.959], [3.318, 1.574, 5.701], [5.481, 2.404, 7.484], [9.134, 1.105, 12.001], [10.058, 1.914, 10.726], [8.514, 4.124, 6.086], [2.429, 0.372, 10.329], [6.064, 8.851, 5.335], [7.369, 3.385, 10.835], [4.202, 5.997, 17.785], [1.253, 4.799, 7.796], [1.488, 8.316, 11.373], [5.664, 2.438, 21.558], [8.069, 9.503, 19.255], [7.129, 2.436, 22.951], [9.982, 3.865, 16.037], [1.749, 4.05, 19.51], [0.411, 5.939, 21.562], [0.412, 9.443, 21.558], [0.414, 2.442, 21.568], [8.387, 9.452, 21.361], [3.175, 7.692, 23.317], [7.001, 0.84, 19.032], [6.751, 9.326, 17.463], [1.465, 5.788, 17.686], [5.981, 4.184, 23.38], [3.138, 9.453, 21.362], [0.368, 0.599, 18.158], [9.3, 9.589, 17.537], [3.174, 4.19, 23.328], [4.551, 7.687, 21.852], [7.134, 5.936, 22.95], [5.564, 5.02, 15.656], [0.736, 7.691, 23.37], [8.39, 2.44, 21.369], [4.545, 0.689, 21.85], [5.566, 4.457, 17.719], [4.341, 0.716, 19.629], [4.227, 9.417, 17.826], [9.795, 0.692, 21.853], [4.653, 2.561, 17.795], [5.441, 7.683, 17.991], [2.868, 9.375, 19.302], [5.987, 7.687, 23.376], [2.867, 5.842, 19.272], [5.352, 0.61, 17.657], [7.134, 9.44, 22.947], [3.135, 2.481, 19.249], [9.514, 0.552, 19.754], [1.847, 0.782, 19.463], [1.884, 5.939, 22.947], [5.661, 9.438, 21.562], [1.882, 2.44, 22.956], [8.421, 4.191, 23.324], [4.268, 7.689, 19.722], [0.73, 0.689, 23.38], [1.82, 2.534, 17.485], [6.768, 6.132, 17.737], [7.767, 8.717, 14.798], [4.284, 4.228, 19.684], [8.421, 0.688, 23.326], [9.506, 7.75, 19.582], [7.31, 3.246, 17.28], [8.083, 6.007, 19.236], [5.978, 0.689, 23.376], [9.51, 5.815, 17.736], [3.172, 0.692, 23.324], [0.733, 4.193, 23.382], [9.799, 7.692, 21.848], [8.068, 2.568, 19.268], [0.357, 7.535, 18.004], [9.798, 4.188, 21.856], [6.959, 7.816, 19.513], [8.388, 5.942, 21.364], [8.426, 7.693, 23.318], [3.141, 5.936, 21.364], [1.882, 9.443, 22.946], [3.138, 2.444, 21.37], [4.546, 4.185, 21.856], [9.567, 2.246, 17.848], [5.662, 5.935, 21.565], [0.294, 4.123, 18.073], [0.022, 7.428, 15.932], [5.082, 7.74, 15.852], [2.192, 0.705, 12.251], [2.852, 3.508, 14.926], [9.918, 5.796, 15.344], [1.767, 7.549, 19.528], [8.152, 5.814, 15.393], [0.893, 0.629, 16.195], [9.161, 0.868, 15.113], [9.52, 4.154, 19.689], [0.188, 0.772, 14.866], [6.925, 4.908, 14.891], [1.337, 9.315, 17.94], [6.938, 4.247, 19.455], [8.387, 2.592, 15.886], [2.432, 1.833, 15.7], [6.558, 5.797, 13.594], [1.384, 9.486, 12.487], [7.604, 3.455, 14.558], [0.878, 5.118, 14.191], [5.004, 6.724, 14.392], [3.875, 0.846, 16.048], [1.086, 6.986, 12.177], [3.792, 0.865, 12.82], [6.886, 1.011, 16.156], [8.014, 9.904, 16.005], [0.46, 8.388, 10.112]]}, "run_times": ["melt and quench of 2 cells with the learned potential PET-MAD, 64 runs (169 atoms): 3,645 to 6,798 s each on 4 vCPUs (AMD EPYC).", "r²SCAN relaxation, 128 runs (169 atoms): 113 to 1,267 s each on 16 vCPUs (AMD EPYC, Intel Xeon).", "HSE06 single point, 4 runs (169 atoms): 490 to 841 s each on 16 vCPUs (AMD EPYC, Intel Xeon)."]}